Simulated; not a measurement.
{"formula": "Zr2V3Mo", "space_group": "R-3m", "property": "magnetic moments under pressure", "method": {"name": "r²SCAN, from cells of slightly less and more volume with the shape and atoms relaxed, at 0 K", "program": "dft", "known_error": "In our tests of r²SCAN on three strongly magnetic metals, the net moment's fall with pressure was within 12% of the measured one in two of them, but three times too small in YFe₂, and in 29 crystals whose d ln m/d ln V was 1 or more, another meta-GGA found no magnetic order in half, and typically differed by a factor of two in the rest."}, "caution": "The crystal's structure or ground state is in some doubt; see the notes after the results.", "structure": {"cell": {"a": 5.368, "c": 12.264}, "sites": [["Zr", "6c", 0, 0, 0.3743], ["V", "9d", 0.5, 0, 0.5], ["Mo", "3a", 0, 0, 0]], "relaxed_in": "r²SCAN", "starting_structure": "a calculated one from the Alexandria database"}, "values": {"log_moment_slope_with_log_volume": 8.87, "hydrostatic_bulk_modulus_GPa": 140}, "ground_state": {"method": "r²SCAN", "program": "dft", "energy_above_hull_meV_per_atom": 15, "magnetic_order": "ferrimagnetic"}, "notes_on_the_results": {"notes": ["With 2% less and more volume (steps of 0.02 in ln V), and the shape and atoms relaxed, in the same magnetic order, the pressure changes by +2.94 and −2.65 GPa, which is a bulk modulus of 140 GPa. Each 1% of volume changes a by 0.36% and c by 0.28%.", "The integral of the spin density's size, which is 0.46 μB per atom, changes by −17.70% when squeezed and by +17.80% when stretched, so d ln m/d ln V is 8.87. The net moment changes by −0.068 and +0.070 μB per formula unit.", "The remaining notes are on the crystal's structure and ground state.", "DFT often gives a metal weak moments that the real one lacks, so this one's may not be real."]}, "run_times": {"this_property": ["r²SCAN relaxation in a fixed cell, 9 runs (6 atoms, 810 k-points, spin-polarised): from 17 s (1 step) to 30 s (3 steps) on 16 vCPUs (AMD EPYC), summing to 3.5 min."]}}